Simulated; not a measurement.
{"formula": "PbTe", "space_group": "Fm-3m", "property": "point defect", "of": {"defect": "Li on Pb's site"}, "method": {"name": "HSE06 supercell at one k-point, with the atoms held where r²SCAN+rVV10 left them after a search in PBEsol, and corrected for its size", "program": "VASP 6.6.1, with our DFT code for the band gap and the permittivities, and pydefect 0.10.1 for the correction", "known_error": "Only two deep acceptors' levels were checked, which were 0.06 and 0.13 eV deeper than measured."}, "notes": ["Charges from +1 to −1 were calculated, in a supercell of 54 atoms whose images lie 13.8 Å apart. There, at one mean-value k-point, away from Γ, VASP relaxed ten defect structures with PBEsol, and then, with r²SCAN+rVV10, the best at each charge that the defect held. A relaxation stops, often at its first step in the second functional, once it is predicted to gain under 4 meV more in the first or 8 meV in the second, and that gain is counted. One that runs out of steps may have up to 50 meV left. The size correction (after Kumagai and Oba) uses a static permittivity of over 200.", "Only the nearest neighbours are listed, so longer bonds may be left out.", "A shallow level's depth isn't the hybrid's own, since the model takes its mass and permittivity from the study in r²SCAN.", "The remaining notes are on the crystal's structure and ground state.", "The ground state's two gaps alone don't show whether spin–orbit coupling has inverted the bands.", "Without spin–orbit coupling, the gap in r²SCAN+rVV10 of a compound of Pb, Bi or Po can be far wider than the real one, as it is in PbTe and Bi₂Te₃.", "With spin–orbit coupling a gap in r²SCAN+rVV10 is usually too narrow, unless the bands are inverted, so it needn't be nearer the real one than the gap without."], "caution": "Some of these results are doubtful; see the notes after them.", "structure": {"cell": {"a": 6.491}, "sites": [["Pb", "4a", 0, 0, 0], ["Te", "4b", 0.5, 0.5, 0.5]], "relaxed_in": "r²SCAN+rVV10", "starting_structure": "a calculated one from the Materials Project"}, "values": {"host_band_gap_eV": 1.15, "stable_charges": [0, -1], "transition_levels": [{"charges": "0/-1", "above_valence_band_eV": 0.0, "below_conduction_band_eV": 1.15, "kind": "shallow acceptor"}]}, "ground_state": {"method": "r²SCAN+rVV10", "program": "our DFT code", "energy_above_hull_meV_per_atom": 0, "magnetic_order": "none"}, "notes_on_the_results": {"notes": ["VASP then ran HSE06 on two of the defect's structures and on the perfect cell, with the atoms held. Those are the states that were stable in r²SCAN or might become so, and the hybrid hasn't tested any other charge. The valence-band top is the perfect cell's highest level, moved by r²SCAN's step from its k-point to the true top, and the gap of 1.1 eV is HSE06's by our DFT code. These values leave out spin–orbit coupling, which narrows the ground state's gap by 0.93 eV.", "As the Fermi level rises through the gap, the defect's charge goes from 0 to −1. (0/−1) is shallow: no deeper state of its hole was found, and a hydrogen-like model with a calculated band mass of 0.15 free-electron masses binds it by under 0.01 eV. No positive state was found to be stable in the gap.", "Counting from the valence-band top, the study from r²SCAN+rVV10's energies, in the same gap, has (0/−1) shallow, under 0.01 eV from the valence-band top by a hydrogen-like model.", "At a charge of −1, it has 6 Te at 3.13 to 3.28 Å, where Pb had 6 Te at 3.25 Å.", "In HSE06 some of the charge is in a band at a charge of 0, so that state is left out.", "These further numbers aren't settled. A state at a charge of 0 isn't counted, since some of the charge is in a band. If it is counted, then by HSE06's own states, at 0 and −1, (0/−1) lies 0.18 eV inside the valence band. The energy of so spread a hole depends on the cell. At its one k-point, the perfect crystal's highest filled level lies 0.29 eV below the valence-band top, and the hole gains up to 0.07 eV by exchange with itself.", "The remaining notes are on the crystal's structure and ground state.", "The crystal's relaxation moved far from the starting structure.", "The crystal's relaxation began in space group Pnma with 8 atoms in the primitive cell, and ended within 0.03 Å of the higher symmetry of space group Fm-3m."]}, "run_times": {"this_property": ["Our DFT code, r²SCAN single point, 2 runs (2 atoms): 3 s (8×8×8 k-mesh) and 6 s (5×5×5 k-mesh) on 4 vCPUs (Intel Xeon).", "Our DFT code, r²SCAN single point with band energies, 3 runs (2 atoms): from 3 s (5×5×5 k-mesh, bands at 47 k-points) to 6 s (5×5×5 k-mesh, bands at 13 k-points) on 4 vCPUs, summing to 13 s.", "Our DFT code, HSE06 single point with band energies (2 atoms, 6×6×6 k-mesh, bands at 1 k-point): 8 s on 16 vCPUs (AMD EPYC).", "Our DFT code, r²SCAN DFPT Γ-point phonons, permittivity and Born charges with their ground state (2 atoms, 7×7×7 k-mesh, 11×11×11 k-mesh for the density and further k-points of its own for the field's response): 46 s on 4 vCPUs (AMD EPYC).", "Our DFT code, r²SCAN DFPT Γ-point phonons with their ground state (2 atoms, 11×11×11 k-mesh): 12 s on 4 vCPUs (AMD EPYC).", "pydefect, finite-size charge corrections, 10 runs: 2 to 4 s each on 4 vCPUs, summing to 25 s.", "Its runs, timed or not, include those on the perfect crystal, and the semilocal search for the defect's structures."]}}